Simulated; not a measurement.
{"formula": "Y5Sc4In4", "space_group": "I4/m", "property": "optical response and colour of a metal", "method": {"name": "r²SCAN", "program": "dft", "known_error": "In our tests on 21 metals, its reflectance near 633 nm missed the measured one by 4 percentage points in the median, but by 19 to 28 in copper, TiN and AuAl₂, and in an earlier test by 38 in VN."}, "notes": ["The spectrum is that of independent particles, without local fields or spin–orbit coupling. The free electrons' damping isn't calculated, but taken as 0.1 eV. The transitions between bands are smeared by 0.1 eV, and their lifetimes, which would smooth peaks and dips, are left out.", "A reflectance is a flat surface's at normal incidence, and the colour is that of its mirror reflection in daylight. They and ε are means over polarisations. The film is free-standing and has that mean ε, and the sunlight is AM1.5G. The sphere is far smaller than the wavelength, and a value for a range is a mean over photon energy.", "The lowest plasmon is taken as the first energy at which ε₁ rises through zero with an ε₂ under 2, or under 5 if that zero is sharp. The strongest peak of energy loss can lie far higher. Over 8 eV ε₁ often grazes zero, so the plasmon can be many eV wide, and another zero could have counted. Its energy hasn't been tested against measurement."], "structure": {"cell": {"a": 12.253, "c": 4.751}, "sites": [["Y", "2a", 0, 0, 0], ["Y", "8h", 0.3061, 0.3848, 0], ["Sc", "8h", 0.0996, 0.5796, 0], ["In", "8h", 0.0762, 0.2479, 0]], "relaxed_in": "r²SCAN", "starting_structure": "a calculated one from the Alexandria database"}, "values": {"unscreened_plasma_energy_of_free_electrons_eV": 1.7, "least_unscreened_plasma_energy_over_polarisations_eV": 1.54, "polarisation_of_plasmon_and_onset": "along c", "lowest_plasmon_eV": 12.43, "interband_onset_eV": null, "reflectance_percent": {"450 nm": 46, "550 nm": 51, "633 nm": 57, "650 nm": 58}, "permittivity_at_633_nm": {"ε1": -5.3, "ε2": 15}, "interband_ε2": {"0.5 eV": 58, "0.75 eV": 40, "1 eV": 35, "1.25 eV": 28, "1.5 eV": 25, "2 eV": 15, "3 eV": 8.7, "5 eV": 5.9}, "plasmonic_quality_−ε1/ε2_at_633_nm": 0.35, "colour_CIELAB": {"L*": 77, "a*": 2, "b*": 6, "C*": 6}, "sunlight_absorbed_by_an_opaque_piece_percent": 44, "daylight_through_a_10_nm_film_percent": 35, "width_of_hyperbolic_range_eV": 0.0, "absorption_of_a_small_sphere_in_water_um2_per_um3": {"400 to 700 nm": 24, "700 to 1350 nm": 5.5}, "mean_interband_ε2_from_800_to_2500_nm": 36}, "ground_state": {"method": "r²SCAN", "program": "dft", "energy_above_hull_meV_per_atom": 38, "magnetic_order": "none"}, "notes_on_the_results": {"notes": ["The free electrons' plasma energy is 1.70 eV (1.5 across c and 2.0 along c). The plasmon is given for light polarised along c, where the crystal conducts best. That polarisation's ε₁ first rises through zero at 0.31 eV, but with an ε₂ of 59 that is too damped to count as a plasmon. The lowest zero that is sharp, or has little loss, is the plasmon at 12.43 eV.", "Up to 8 eV, the mean ε₂ of the transitions between bands has a local peak of 7.6 at 6.0 eV. For light polarised along c, the ε₂ of the transitions between bands is already over 1 at 0.3 eV, the lowest energy that is looked at, so no onset is given. A clear window, in which it stays under 1 just above the plasmon, is looked for only where the plasmon lies under 5 eV.", "At 633 nm, depending on the polarisation, it reflects 60% across c and 51% along c, a contrast of 9 points.", "Between 0.5 and 5 eV, a small sphere of it in water absorbs with its most prominent peak at 4.40 eV, where its cross-section for each volume is 62 μm² per μm³ and ε is 0.02 + 5.0i for the polarisation that absorbs most. The sphere's plasmon needs ε₁ near −3.5 and a small ε₂.", "From 2.13 eV to 3.04 eV, ε₁ is negative for one polarisation and positive for another, and that is the widest of several such stretches. But to count as hyperbolic it has to be larger in size than ε₂ in both, and no such range is 0.05 eV wide. Within that stretch it comes nearest at 2.66 eV, where ε is −3.6 + 8.2i across c and 4.5 + 10i along c."]}, "run_times": {"this_property": ["r²SCAN single point with independent-particle optics (13 atoms, 160 k-points, 80-point k-mesh for the optics, 221 bands, k·p interpolation between the k-points): 1.7 min on 4 vCPUs (AMD EPYC)."]}}